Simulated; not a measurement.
{"formula": "MnPd9Bi2", "space_group": "P4/mmm", "property": "magnetocrystalline anisotropy and orbital moments", "method": {"name": "r²SCAN with spin–orbit coupling, in the projected form, by second variation, summed by tetrahedra", "program": "dft", "known_error": "On 20 ferromagnetic metals in our tests, given their measured structures and orders, it had the measured easy direction for 16 and the anisotropy constant within a factor of two for 10, but another order can reverse its sign. r²SCAN has no unique form for spins that can tilt. On 60 random magnets with small cells, in the DFT code but with smearing, older PAW data and coarser k-meshes, the spin–orbit part in its multicollinear form, which we trust less, differed from the projected form's by a median of 21%, and had the other sign for 6. In the projected form, second variation came within 10% of self-consistent runs for 56 of the 58 of those that had both."}, "notes": ["These values belong to the calculated collinear order, which may well not be the real one, and another order would have others.", "In the calculated order, spins are parallel out to 11.42 Å, and opposed in 1/3 of the Mn–Mn pairs at 12.11 Å and in half at 12.76 Å. The real crystal's pattern can be another.", "With so heavy an element, second variation can be a third off a self-consistent result.", "The anisotropy is for 0 K, and includes the dipolar energy. We haven't tested the orbital moments against measurements.", "An element's sites are numbered as they come in the structure.", "The remaining notes are on the crystal's structure and ground state.", "r²SCAN can give a metal moments that are too large, or that the real one lacks, and can choose the wrong order."], "caution": "The crystal's structure or ground state is in some doubt; see the notes after the results.", "structure": {"cell": {"a": 4.036, "c": 12.106}, "sites": [["Mn", "1a", 0, 0, 0], ["Pd", "1c", 0.5, 0.5, 0], ["Pd", "2e", 0, 0.5, 0.5], ["Pd", "2h", 0.5, 0.5, 0.3334], ["Pd", "4i", 0, 0.5, 0.1562], ["Bi", "2g", 0, 0, 0.3216]], "relaxed_in": "r²SCAN", "starting_structure": "a calculated one from the Alexandria database"}, "values": {"anisotropy_constant_MJ_per_m3": -0.094, "anisotropy_energy_meV_per_magnetic_atom": -0.12, "easy_plane_at_right_angles_to": "c", "direction_is_clear_of_the_k_point_error": true, "orbital_moments_μB": {"spins along c": {"Mn": 0.015, "Pd1": 0.005, "Pd3": 0.004, "Pd4": 0.008}, "spins along a": {"Mn": 0.02, "Pd1": 0.009, "Pd3": 0.006, "Pd4": 0.006}}}, "ground_state": {"method": "r²SCAN", "program": "dft", "energy_above_hull_meV_per_atom": 0, "magnetic_order": "antiferromagnetic", "kind_of_order_is_decided_in_this_method": false}, "notes_on_the_results": {"notes": ["Spin–orbit coupling is added to the collinear state by second variation. In r²SCAN the spin moments within atomic spheres are Mn ±4.27, Pd1 ±0.11, Pd4 ±0.07 μB.", "The spins lie in the plane at right angles to c. Along c they cost 0.115 meV per magnetic atom more, so K = −0.094 MJ/m³, to within about 0.015 from the k-points and how they are summed.", "In meV per magnetic atom, the energy along a less that along c is made of −0.037 from spin–orbit coupling in second variation with smearing, +0.038 from removing the smearing and −0.117 from the dipolar fields between the atoms (without a sample's shape). Half the change in each element's spin–orbit energy is Mn +0.027, Pd −0.037, Bi −0.105. That splits what two elements cause together equally between them, and would add up to the first part if second order were exact. Here the shares add up to −0.115, which is far from it, so they are at best a rough guide to which element causes the anisotropy.", "Orbital moments are means over a site's atoms, projected on orthogonalised (Löwdin) atomic orbitals, in second variation, and positive where parallel to the atom's spin.", "The dipolar part is summed over the spin density of the run without spin–orbit coupling. It leaves out each atom's field on itself, taking an atom to be all the points that lie nearest to it. With touching spheres as the atoms, it would be −0.116 meV per magnetic atom, in place of −0.117.", "In its projected form, r²SCAN sees the spin density only along the direction that is being tested, so a tilt of the spins away from that direction has no exchange field.", "By the DFT code's own check, second variation's spin–orbit part may be off even in sign, through terms of higher order in the coupling or too coarse a k-mesh.", "The finest k-mesh has 784 points. The directions' energies are summed on it by tetrahedra, which have no smearing but converge more slowly with the k-mesh. The density, the spin and orbital moments and the elements' shares have a Gaussian smearing of 0.1 eV. The PAW data and the cutoff, of 528 eV, are the defaults of the DFT code.", "The remaining notes are on the crystal's structure and ground state.", "The magnetic order is undecided, since the lowest states are too close to rank with confidence."]}, "run_times": {"this_property": ["r²SCAN single point (24 atoms, 98 k-points, spin-polarised): 35 s on 8 vCPUs (Intel Xeon).", "NumPy and SciPy, dipolar sum over the spin density: 15 s on 8 vCPUs (Intel Xeon).", "r²SCAN single point with force-theorem magnetic anisotropy, continued from the converged state, 2 runs (24 atoms, 98 k-points, spin-polarised): 1.7 min and 5.3 min (784-point k-mesh for the non-self-consistent bands) on 8 vCPUs (Intel Xeon).", "Together these used 62 vCPU-minutes."]}}